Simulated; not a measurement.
{"material": "amorphous SiO₂/largely crystalline HfO₂ with an oxide layer of 75% Sc and 25% C", "family": "dipole layers between amorphous silica and largely crystalline hafnia", "design": {"dopant": "Sc", "codopant": "C", "share": 25}, "added_cations_1e14_per_cm2": {"C": 1.81, "Sc": 5.44}, "method": "Learned potentials made this structure. NEP89 quenched the two films, and PET-MAD relaxed them, and then, with every mass set to 25 u, melted the middle of the stack at 5000 K, held it at 3200 K for 4.5 ps, cooled it to 1400 K in 9 ps and then to 100 K, and relaxed it. r²SCAN at 500 eV (PAW, Γ point, dipole correction) then relaxed it for up to 12 steps, towards 0.12 eV/Å. Atoms tagged 0 stayed where the potentials put them, and those tagged 2 moved as one body. The undoped stacks' and crystalline oxides' values were calculated beforehand in the DFT code, with the same PAW files. A threshold shift is the vacuum step of a blank, which is the same stack with a layer of HfO₂, less this stack's. In trials with C alone, no chain of bonds joined the silica to the hafnia in 12 of 16 cells. The shift of such a cell is that of two separate faces with the oxide between them, and not of a bonded gate stack. About half of the carbon was free CO₂.", "check_against_measurements": "This method missed its check: for six elements, differences between mean shifts were 0.32 V off, where 0.25 was allowed and predicting no change gives 0.44. That supports a large change's direction, and not its size. The other quantities are unchecked. No measured shift was compared for C. Measured with Sc alone, in other stacks: −0.05 V for a whole film of its oxide, with fixed charge taken out (Adachi et al., ECS Transactions 11(4), 157, 2007).", "limits": "There is no silicon channel, gate metal or fixed charge, and the layer was put at the interface by hand. The potentials have no explicit long-range electrostatics. PET-MAD's energies favour large dipoles more than r²SCAN's do, so it probably exaggerates differences between layers. The slab's free faces can set its gap. The melt's height is fixed by an assumed volume for each oxide, which the added thickness mostly repeats.", "note": "This is one small glass. Its step scatters from glass to glass by 0.6 to 1.2 V, depending on the layer, so only the mean of many is a prediction. A state's shares are as the DFT code divides it among the atoms, and another division would give other shares.", "zero_of_the_shifts": "The blank only adds HfO₂ to HfO₂, which should shift nothing, yet its vacuum step lies 0.26 ± 0.05 V from that of the stack with no layer, for an unknown cause. So the zero of these shifts is unsure by about that much, and those from the blank were mostly more negative than the measured ones. This layer's mean shift is negative from the blank and positive from the stack with no layer, so the calculation doesn't show which way it moves a threshold.", "threshold_shift_of_all_cells_V": {"mean": -0.112, "standard_error": 0.085, "cells": 128, "mean_from_the_stack_with_no_layer": 0.152}, "r2SCAN": {"vacuum_step_hafnia_less_silica_eV": -0.072, "slab_gap_eV": 3.817, "highest_filled_state_shares": {"O": 0.95, "Si": 0.0, "Hf": 0.01, "Sc": 0.04, "C": 0.0}, "lowest_empty_state_shares": {"O": 0.6, "Si": 0.37, "Hf": 0.0, "Sc": 0.03, "C": 0.0}, "threshold_shift_V": -1.572, "largest_force_left_eV_per_angstrom": 1.897, "dopants": {"C": {"effective_coordination_number": 2.97, "oxygen_bond_angstrom": 1.286, "share_of_its_oxygens_on_Si": 0.0, "share_of_its_oxygens_on_Hf": 0.17}, "Sc": {"effective_coordination_number": 4.41, "oxygen_bond_angstrom": 2.051, "share_of_its_oxygens_on_Si": 0.15, "share_of_its_oxygens_on_Hf": 0.5}}, "Si_O_Si_bridges": 47, "oxygens_on_one_Si": 2, "O_O_bonds": 0}, "structure_from_the_learned_potentials": {"cell_angstrom": [10.5, 10.5, 29.0], "elements": "O Si Si O O Si Si O O Si O O Si O O O O O Si O O O O O O O O O Si O O Si O O O Si Si O O O Si O O O Si O O Si O O Si Si Si O Si O O O O Si O O Si Si Si O Si Si O O O O O O Hf O Hf Hf O O O O Hf Hf O Hf O O O O O O Hf Hf O O Hf Hf O O Hf O O Hf Hf O O O O Hf Hf O O Hf O O Hf O O O O O Hf O O Hf O Hf O Hf O O O O Hf O O O Hf O O O O Hf O O O O Sc Sc Sc O O Sc Sc O C Sc O O O O O C O", "tags": "011101000001011010001111010101010000000011110111101000111001010111011001112211222121221112221211221122122221111211211122121212111222221211221121111111111111111111111", "positions_angstrom": [[0.079, 10.281, 7.611], [7.448, 3.013, 11.909], [7.227, 6.017, 11.718], [1.183, 3.6, 9.744], [1.404, 2.57, 7.407], [6.65, 2.634, 8.965], [5.028, 10.358, 6.975], [2.867, 2.865, 5.297], [10.083, 4.404, 7.63], [9.795, 4.608, 6.019], [2.537, 8.238, 8.379], [7.599, 4.519, 11.208], [1.362, 2.436, 5.785], [8.965, 8.809, 11.673], [4.374, 0.404, 10.879], [9.0, 10.304, 5.452], [7.606, 7.04, 10.454], [5.268, 10.115, 8.554], [1.043, 3.939, 8.207], [8.203, 4.44, 5.668], [8.598, 9.171, 9.088], [5.592, 6.145, 11.703], [0.757, 2.309, 11.876], [0.637, 8.939, 10.078], [4.459, 1.349, 6.671], [0.26, 10.388, 12.257], [0.972, 0.906, 5.395], [4.582, 8.188, 10.215], [0.024, 10.211, 5.973], [1.471, 4.838, 12.005], [4.045, 9.175, 6.442], [4.641, 2.026, 10.964], [6.815, 3.069, 7.451], [0.403, 8.743, 5.452], [2.076, 5.134, 7.812], [9.358, 0.05, 8.663], [3.682, 5.298, 8.034], [0.218, 3.483, 5.258], [10.279, 6.094, 5.569], [7.656, 1.917, 5.332], [4.395, 6.672, 10.791], [9.831, 4.168, 14.663], [7.469, 3.548, 13.501], [3.274, 2.856, 11.266], [0.621, 7.326, 6.192], [4.077, 5.571, 9.599], [5.902, 2.376, 11.894], [5.166, 9.689, 10.122], [6.653, 9.588, 10.753], [2.228, 7.192, 5.981], [0.069, 8.899, 11.62], [4.264, 2.882, 6.143], [7.805, 0.562, 6.197], [8.265, 0.832, 7.742], [10.099, 1.236, 11.548], [5.138, 2.44, 9.416], [7.708, 2.452, 10.07], [6.435, 10.212, 6.193], [4.238, 3.925, 7.4], [1.595, 6.395, 11.578], [4.31, 6.599, 7.28], [1.216, 6.476, 9.996], [3.308, 7.849, 6.99], [1.732, 3.414, 11.253], [1.129, 7.786, 9.044], [9.849, 0.887, 9.965], [7.058, 3.302, 5.88], [7.922, 8.618, 10.466], [3.133, 6.801, 11.792], [5.545, 3.432, 5.263], [0.199, 7.421, 7.777], [8.748, 1.854, 12.271], [9.679, 5.383, 18.074], [4.474, 3.704, 20.101], [4.207, 3.738, 22.216], [0.326, 3.741, 23.69], [5.949, 8.937, 19.68], [3.254, 7.262, 18.407], [5.623, 5.493, 21.733], [3.093, 5.488, 21.928], [2.767, 0.237, 23.738], [7.85, 6.367, 13.143], [6.871, 1.987, 23.316], [0.526, 5.483, 19.562], [8.344, 5.489, 21.928], [6.872, 8.987, 23.316], [2.934, 4.561, 14.632], [1.726, 3.832, 19.772], [6.995, 7.204, 19.887], [8.017, 7.237, 23.74], [5.576, 3.741, 23.688], [5.62, 1.991, 21.731], [3.233, 3.782, 18.42], [1.622, 8.986, 23.318], [6.997, 3.623, 19.634], [9.723, 3.733, 20.058], [1.622, 5.487, 23.318], [4.209, 7.239, 22.217], [4.668, 8.882, 18.108], [0.788, 7.457, 15.293], [1.622, 1.988, 23.316], [0.326, 0.241, 23.689], [4.404, 5.516, 18.316], [9.459, 3.738, 22.216], [9.458, 7.24, 22.216], [0.325, 7.243, 23.692], [0.371, 1.992, 21.732], [9.591, 1.971, 18.091], [9.7, 0.188, 20.029], [8.375, 7.126, 18.301], [5.877, 5.449, 19.639], [3.094, 8.987, 21.928], [1.712, 7.201, 19.758], [8.378, 3.758, 18.107], [8.017, 0.237, 23.739], [1.948, 5.546, 17.747], [8.408, 0.208, 18.444], [4.146, 0.302, 16.356], [2.767, 7.235, 23.741], [3.093, 1.99, 21.927], [7.335, 8.976, 18.085], [8.344, 8.989, 21.928], [3.171, 0.333, 18.376], [2.768, 3.737, 23.742], [1.683, 0.29, 19.836], [9.458, 0.239, 22.215], [7.047, 0.215, 19.968], [5.89, 1.92, 19.642], [8.552, 7.054, 16.183], [4.207, 0.239, 22.215], [5.575, 0.242, 23.689], [0.373, 5.493, 21.734], [8.344, 1.989, 21.926], [5.575, 7.242, 23.692], [0.647, 9.007, 19.553], [0.372, 8.992, 21.732], [4.454, 0.223, 20.011], [9.866, 9.047, 17.877], [6.872, 5.487, 23.318], [5.622, 8.991, 21.733], [4.471, 7.315, 20.104], [4.52, 2.085, 18.178], [8.018, 3.737, 23.74], [0.55, 2.05, 19.56], [7.803, 3.647, 16.188], [6.903, 1.093, 15.004], [4.408, 2.846, 14.464], [8.645, 10.292, 15.364], [9.805, 8.482, 15.864], [5.351, 1.963, 16.246], [4.789, 8.963, 16.148], [2.018, 2.024, 18.044], [3.993, 3.697, 16.402], [8.343, 5.367, 14.814], [8.707, 2.594, 14.636], [9.697, 7.268, 19.96], [7.36, 10.403, 15.185], [2.065, 6.118, 15.748], [6.983, 1.587, 17.818], [6.591, 9.389, 15.2], [2.133, 9.066, 18.08], [3.564, 7.364, 16.26], [7.156, 5.534, 18.049], [3.75, 3.714, 15.095], [0.717, 7.571, 12.318]]}, "structure_after_r2SCAN": {"cell_angstrom": [10.5, 10.5, 29.0], "elements": "O Si Si O O Si Si O O Si O O Si O O O O O Si O O O O O O O O O Si O O Si O O O Si Si O O O Si O O O Si O O Si O O Si Si Si O Si O O O O Si O O Si Si Si O Si Si O O O O O O Hf O Hf Hf O O O O Hf Hf O Hf O O O O O O Hf Hf O O Hf Hf O O Hf O O Hf Hf O O O O Hf Hf O O Hf O O Hf O O O O O Hf O O Hf O Hf O Hf O O O O Hf O O O Hf O O O O Hf O O O O Sc Sc Sc O O Sc Sc O C Sc O O O O O C O", "tags": "011101000001011010001111010101010000000011110111101000111001010111011001112211222121221112221211221122122221111211211122121212111222221211221121111111111111111111111", "positions_angstrom": [[0.079, 10.281, 7.611], [7.366, 2.657, 11.531], [7.177, 5.759, 11.337], [1.106, 3.6, 9.752], [1.404, 2.57, 7.407], [6.595, 2.84, 9.024], [5.028, 10.358, 6.975], [2.867, 2.865, 5.297], [10.083, 4.404, 7.63], [9.795, 4.608, 6.019], [2.537, 8.238, 8.379], [7.054, 4.213, 10.609], [1.362, 2.436, 5.785], [8.906, 8.587, 11.614], [4.218, 0.314, 10.768], [9.0, 10.304, 5.452], [7.552, 6.902, 10.178], [5.268, 10.115, 8.554], [1.043, 3.939, 8.207], [8.203, 4.44, 5.668], [8.58, 9.183, 9.093], [5.618, 6.173, 11.671], [0.659, 2.231, 11.846], [0.6, 8.893, 10.061], [4.459, 1.349, 6.671], [0.197, 10.25, 12.254], [0.972, 0.906, 5.395], [4.43, 8.151, 10.227], [0.024, 10.211, 5.973], [1.293, 4.783, 12.008], [4.045, 9.175, 6.442], [4.521, 1.92, 10.891], [6.815, 3.069, 7.451], [0.403, 8.743, 5.452], [2.076, 5.134, 7.812], [9.358, 0.05, 8.663], [3.682, 5.298, 8.034], [0.218, 3.483, 5.258], [10.279, 6.094, 5.569], [7.656, 1.917, 5.332], [4.355, 6.63, 10.802], [9.892, 3.066, 14.467], [7.566, 3.302, 13.012], [3.197, 2.822, 11.168], [0.621, 7.326, 6.192], [4.077, 5.54, 9.6], [5.839, 2.074, 11.786], [5.096, 9.622, 10.091], [6.572, 9.406, 10.738], [2.228, 7.192, 5.981], [0.007, 8.785, 11.579], [4.264, 2.882, 6.143], [7.805, 0.562, 6.197], [8.265, 0.832, 7.742], [10.111, 1.082, 11.482], [5.092, 2.492, 9.406], [7.664, 2.07, 9.957], [6.435, 10.212, 6.193], [4.238, 3.925, 7.4], [1.567, 6.328, 11.591], [4.31, 6.599, 7.28], [1.275, 6.462, 9.998], [3.308, 7.849, 6.99], [1.653, 3.346, 11.262], [1.14, 7.762, 9.035], [9.994, 0.859, 9.891], [7.058, 3.302, 5.88], [7.863, 8.491, 10.374], [3.134, 6.616, 11.881], [5.545, 3.432, 5.263], [0.199, 7.421, 7.777], [8.632, 1.439, 12.076], [8.841, 4.165, 17.331], [3.577, 2.364, 19.316], [3.318, 2.389, 21.426], [-0.564, 2.392, 22.9], [5.045, 7.614, 18.885], [2.378, 5.874, 17.521], [4.733, 4.144, 20.943], [2.203, 4.139, 21.138], [1.878, -1.112, 22.949], [8.112, 5.779, 12.626], [5.981, 0.638, 22.526], [-0.291, 4.153, 18.801], [7.455, 4.14, 21.138], [5.982, 7.638, 22.527], [2.384, 3.276, 13.813], [0.848, 2.453, 19.024], [6.091, 5.889, 19.183], [7.127, 5.888, 22.95], [4.686, 2.392, 22.898], [4.73, 0.642, 20.941], [2.341, 2.405, 17.656], [0.732, 7.637, 22.528], [6.1, 2.29, 18.896], [8.838, 2.408, 19.271], [0.732, 4.138, 22.529], [3.319, 5.889, 21.428], [3.885, 7.376, 17.2], [-0.493, 5.682, 14.722], [0.732, 0.638, 22.526], [-0.564, -1.108, 22.9], [3.537, 4.125, 17.473], [8.569, 2.389, 21.426], [8.568, 5.891, 21.427], [-0.564, 5.894, 22.902], [-0.519, 0.643, 20.943], [8.718, 0.69, 17.289], [8.81, -1.102, 19.236], [7.486, 5.848, 17.642], [4.96, 4.133, 18.863], [2.204, 7.638, 21.138], [0.853, 5.849, 18.922], [7.57, 2.525, 17.467], [7.128, -1.112, 22.949], [1.081, 4.1, 17.0], [7.532, -1.074, 17.623], [3.131, -1.106, 15.574], [1.877, 5.886, 22.951], [2.204, 0.641, 21.137], [6.502, 7.674, 17.412], [7.454, 7.64, 21.138], [2.255, -1.005, 17.586], [1.878, 2.388, 22.952], [0.805, -1.051, 19.078], [8.568, -1.11, 21.425], [6.159, -1.068, 19.152], [5.013, 0.593, 18.853], [7.561, 6.027, 15.561], [3.317, -1.11, 21.426], [4.686, -1.107, 22.899], [-0.517, 4.144, 20.944], [7.454, 0.64, 21.136], [4.685, 5.892, 22.902], [-0.204, 7.668, 18.794], [-0.518, 7.642, 20.942], [3.571, -1.188, 19.195], [9.037, 7.805, 17.15], [5.983, 4.138, 22.528], [4.733, 7.642, 20.944], [3.566, 5.945, 19.285], [3.611, 0.681, 17.416], [7.128, 2.388, 22.951], [-0.341, 0.69, 18.79], [7.408, 2.676, 15.473], [6.249, 0.119, 14.236], [3.815, 1.529, 13.701], [7.767, 9.186, 14.998], [8.913, 7.329, 15.189], [4.434, 0.458, 15.48], [3.809, 7.551, 15.278], [1.102, 0.661, 17.253], [3.082, 2.175, 15.622], [8.422, 4.539, 14.302], [8.45, 1.714, 14.261], [8.847, 5.968, 19.232], [6.544, 9.413, 14.562], [1.017, 4.476, 14.978], [6.076, 0.314, 16.973], [5.657, 8.484, 14.573], [1.293, 7.716, 17.304], [2.515, 6.004, 15.4], [6.319, 4.231, 17.367], [3.073, 2.356, 14.319], [0.727, 7.534, 12.306]]}, "run_times": ["melt and quench of 2 cells with the learned potential PET-MAD, 64 runs (165 atoms): 2,082 to 5,912 s each on 4 vCPUs (AMD EPYC, Intel Xeon).", "r²SCAN relaxation, 128 runs (165 atoms): 123 to 1,053 s each on 16 vCPUs (AMD EPYC, Intel Xeon).", "HSE06 single point, 4 runs (165 atoms): 531 to 640 s each on 16 vCPUs (AMD EPYC, Intel Xeon)."]}